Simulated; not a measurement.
{"formula": "Mg14CoCrO16", "space_group": "P4/mmm", "property": "orbital make-up of the electronic states", "method": {"name": "r²SCAN+U (U = 2.3 eV on Co and 1 eV on Cr), with Löwdin's projections of the states", "program": "our DFT code", "known_error": "In our tests on eleven compounds of Cr to Ni, VASP's U, which acts on other orbitals than our DFT code's, gave the d states 1 to 9 points more of the valence edge, in one made the lowest empty state another band's, and moved the d states' centre up by up to 0.4 eV and the anion's p down by up to 0.6 in the five where those were compared, while another choice of orbitals often changes a share by 10 to 60% of itself."}, "notes": ["Our DFT code projects the states on free atoms' orbitals, made orthogonal by Löwdin's method, and our own script averages over energy, so counts and shares are approximate.", "A shell's centre is the mean energy of the middle 80% of its filled states, over all its element's atoms, and its marks are the means around their 10% and 90% points. Its count includes its share of the bonds, so a formally empty shell has one too.", "What a shell has below the lowest energy that is counted, as in the 2s bands of N, O and F, is left out, so its count can be short.", "Energies are from the Fermi level, and states are counted down to −12 eV. A shell may have gaps between its marks, so its centre is a mean and needn't be a level. Weight in a distant band can pull a mark far out, and the centre too.", "The U lowers the filled states of the shell that it acts on and raises the empty ones, so these figures depend on its size.", "Densities of states are of both spins, and are converged to about 5%, except beside narrow peaks and in dips. Those at the Fermi level are averaged over about 0.1 eV, so beside a steep edge they take in its tail.", "The rest of the states lies in shells that aren't named, such as most elements' outer s, or in no orbital, as between the atoms. Most metals' empty p shells aren't projected on, so their neighbours' counts and shares take in part of that weight.", "The remaining notes are on the crystal's structure and ground state.", "r²SCAN+U can choose the wrong magnetic order, or give one to a crystal that really has none."], "caution": "The crystal's structure or ground state is in some doubt; see the notes after the results.", "values": {"filled_shells": {"Co 3d": {"electrons_per_atom": 7.6, "centre_eV": -2.86, "lower_mark_eV": -6.2, "upper_mark_eV": -1.1}, "Cr 3d": {"electrons_per_atom": 4.3, "centre_eV": -4.28, "lower_mark_eV": -7.8, "upper_mark_eV": -1.9}, "O 2p": {"electrons_per_atom": 5.5, "centre_eV": -5.85, "lower_mark_eV": -7.8, "upper_mark_eV": -4.5}}, "states_at_the_fermi_level_per_eV_per_atom": 0.045, "mean_states_per_eV_per_atom_in_ranges_from_the_fermi_level": {"−1.5 to 0 eV": 0.033, "−0.3 to 0 eV": 0.052, "0 to 0.3 eV": 0.057, "0 to 1.5 eV": 0.042}, "shares_at_the_fermi_level_percent": {"Co 3d": 73, "Cr 3d": 15, "O 2p": 9, "the rest": 3}, "states_at_the_fermi_level_per_eV_per_atom_of_its_element": {"Co 3d": 1.04, "Cr 3d": 0.21, "O 2p": 0.008}}, "structure": {"cell": {"a": 8.42, "c": 4.224}, "sites": [["Mg", "2e", 0, 0.5, 0.5], ["Mg", "4k", 0.2462, 0.2462, 0.5], ["Mg", "4l", 0.2474, 0, 0], ["Mg", "4n", 0.2481, 0.5, 0], ["Co", "1b", 0, 0, 0.5], ["Cr", "1d", 0.5, 0.5, 0.5], ["O", "1a", 0, 0, 0], ["O", "1c", 0.5, 0.5, 0], ["O", "2f", 0, 0.5, 0], ["O", "4j", 0.2505, 0.2505, 0], ["O", "4m", 0.2607, 0, 0.5], ["O", "4o", 0.2558, 0.5, 0.5]], "relaxed_in": "r²SCAN+U (U = 2.3 eV on Co and 1 eV on Cr)", "starting_structure": "a calculated one from the Materials Project"}, "ground_state": {"method": "r²SCAN+U", "program": "our DFT code", "energy_above_hull_meV_per_atom": 58, "magnetic_order": "ferromagnetic", "kind_of_order_is_decided_in_this_method": false}, "notes_on_the_results": {"notes": ["Within 1.5 eV of the Fermi level the density of states, per eV and atom and averaged over about 0.1 eV, is highest (0.19) at +1.00 eV. It stays above half of that from +0.88 to +1.08 eV. Unaveraged, it is under 0.002, as in a gap or a very light band, from about +1.09 to +1.64 eV.", "The remaining notes are on the crystal's structure and ground state.", "The lowest calculated mixture of competing phases rests on the fitted energy of Co, with which that metal's compounds are usually off by 0.1 eV for each of its atoms, and seldom by over 0.3. Alloys and other metal-rich compounds of Co are left out in r²SCAN+U, and one of them might lower the mixture.", "The magnetic order is undecided, since the lowest states are too close to rank with confidence.", "The electrons with a U may settle in several states, and this is the lowest that a search found in this cell.", "The ground state's Fermi level lies about 1.1 eV below a gap of about 0.4 eV, with 2 holes between them for every 32 atoms.", "The crystal comes out as a metal with its U, which suits insulators: a U favours moments, and an order of charges or orbitals that would open a gap can be missed."]}, "run_times": {"this_property": ["Our DFT code, r²SCAN+U single point with density of states (32 atoms, 225 k-points, 1,024-point k-mesh for the density of states, spin-polarised): 2.9 min on 16 vCPUs (AMD EPYC)."]}}